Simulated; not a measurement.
{"formula": "Pd2SbTe", "space_group": "P-6m2", "property": "Bader charges", "method": {"name": "r²SCAN, with Bader's analysis of the density", "program": "our DFT code", "known_error": "In our tests on over 100 crystals, our DFT code's and VASP's mean charges of an element differed by 0.01 e in the median, and by about 0.3 e at most, in perchlorates, where our DFT code's match a calculation with all the electrons."}, "notes": ["A Bader charge is not an oxidation state: in a salt it's usually smaller, and in an alloy it also counts how the atoms share the space.", "Our own script averages the atoms' charges, and gives any maximum of the density on a bond between two like atoms of a non-metal or metalloid to those atoms.", "Electrons between the atoms, as in an electride, count as an atom's unless the density has a maximum there.", "The values leave out spin–orbit coupling."], "values": {"mean_charges_e": {"Pd": -0.26, "Sb": 0.5, "Te": 0.02}, "mean_basin_volumes_Å3": {"Pd": 18.2, "Sb": 22.9, "Te": 25.8}}, "structure": {"cell": {"a": 4.153, "c": 5.693}, "sites": [["Pd", "2g", 0, 0, 0.2437], ["Sb", "1c", "1/3", "2/3", 0], ["Te", "1f", "2/3", "1/3", 0.5]], "relaxed_in": "r²SCAN", "starting_structure": "a calculated one from the Materials Project"}, "ground_state": {"method": "r²SCAN", "program": "our DFT code", "energy_above_hull_meV_per_atom": 7, "magnetic_order": "none"}, "run_times": {"this_property": ["Our DFT code, r²SCAN single point with Bader charges (4 atoms, 3,072 k-points): 27 s on 4 vCPUs (AMD EPYC)."]}}